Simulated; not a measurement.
{"formula": "DyAu2In", "space_group": "Fm-3m", "property": "plasma frequency and Fermi velocity", "method": {"name": "r²SCAN", "program": "Our DFT code and BoltzTraP2 26.3.1", "known_error": "In our tests on 28 metals, its plasma frequencies missed the measured ones by 13% in the median and were mostly too high, most of all in the magnets Fe and FeSn, at 1.7 and 2.6 times the measured."}, "notes": ["BoltzTraP2 interpolated the bands from 560 irreducible k-points. The sums over the Fermi surface are at 300 K, without spin–orbit coupling. The plasma frequency is Drude's, unscreened. All electrons are taken to have one mean free path λ, which isn't calculated. Correlations that make electrons heavier are left out.", "The remaining notes are on the crystal's structure and ground state.", "Dy is calculated as trivalent, with its 4f electrons held in the core, so their moment and levels are left out. Its PAW file is pslibrary's, regenerated with an added f projector that was set by agreement with VASP.", "The ground state's values with spin–orbit coupling are our DFT code's without it, plus the changes that VASP finds in r²SCAN, since our DFT code can't add it with our PAW files that hold 4f electrons in the core."], "structure": {"cell": {"a": 6.932}, "sites": [["Dy", "4a", 0, 0, 0], ["Au", "8c", 0.25, 0.25, 0.25], ["In", "4b", 0.5, 0.5, 0.5]], "relaxed_in": "r²SCAN", "starting_structure": "a measured one from the Crystallography Open Database"}, "values": {"plasma_frequency_eV": 6.52, "rms_fermi_velocity_1e5_m_per_s": 9.47, "resistivity_times_mean_free_path_1e-16_ohm_m2": 11.6}, "ground_state": {"method": "r²SCAN", "program": "our DFT code", "energy_above_hull_meV_per_atom": 0, "magnetic_order_without_4f_moments": "none"}, "run_times": {"this_property": ["Our DFT code, r²SCAN single point with band energies, 7 runs (4 atoms, 8×8×8 k-mesh): from 7 s (bands at 45 k-points) to 13 s (bands at 560 k-points) on 4 vCPUs (AMD EPYC), summing to 73 s.", "BoltzTraP2, band interpolation and Boltzmann transport, 4 runs (4 atoms, 4 bands): from 8 s (45 irreducible k-points) to 12 s (560 irreducible k-points) on 4 vCPUs (Intel Xeon), summing to 39 s.", "Together these used 7.5 vCPU-minutes."]}}